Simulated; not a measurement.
{"formula": "GaN", "space_group": "F-43m", "property": "the electronic and static permittivities, Born charges and optical vibrations at Γ", "method": {"name": "the dielectric response, starting from the crystal as relaxed in r²SCAN", "program": "our DFT code", "run_in": "r²SCAN", "as_run": ["Our DFT code calculated the response to a field and the vibrations at Γ by perturbation theory in r²SCAN, for the relaxed crystal. The k-mesh may be coarse for the vibrations. It wasn't refined further, since a small error in their forces would change the static permittivity by under 4%."], "by_quantity": ["birefringence: r²SCAN, of the electrons alone, at long wavelengths; in size", "refractive index: r²SCAN, of the electrons alone, at long wavelengths"], "in_general": "Perturbation theory gives the electronic permittivity and, except in most magnets, the Born charges. Where it can't take the ground state's functional, another stands in. Harmonic vibrations give the ions' part. Against measurements, r²SCAN's electronic permittivity was typically 5% off (HSE06's 2%), at worst 31% high or 66% low, and the top frequency 3%. Across 120 crystals, r²SCAN's static permittivity was typically 4% off below 20, and 21% above. Our DFT code gives the electrons' response and force constants. A repeat uses VASP. Our own scripts take slopes where runs give only forces or Berry phases, impose symmetry and sum rules, find the modes, and apply Gonze and Lee's formulas."}, "notes": ["Our DFT code calculated the response to a field and the vibrations at Γ by perturbation theory in r²SCAN, for the relaxed crystal. The k-mesh may be coarse for the vibrations. It wasn't refined further, since a small error in their forces would change the static permittivity by under 4%."], "values": {"electronic_permittivity": 5.5, "static_permittivity": 9.9, "refractive_index": 2.346, "birefringence": 0, "lowest_optical_vibration_at_Γ_in_cm⁻¹": 546, "highest_vibration_at_Γ_without_the_longitudinal_shift_in_cm⁻¹": 546, "highest_vibration_at_Γ_with_the_longitudinal_shift_in_cm⁻¹": 734}, "structure": {"cell": {"a": 4.498}, "sites": [["Ga", "4a", 0, 0, 0], ["N", "4c", 0.25, 0.25, 0.25]], "relaxed_in": "r²SCAN", "starting_structure": "a calculated one from the Open Quantum Materials Database"}, "notes_on_the_results": {"notes": ["Electronic permittivity ε∞, with the ions held: 5.50. Well below the gap and above the vibrations, the mean gives a refractive index of 2.346.", "Born charges in e, as means over directions: Ga +2.67, N −2.67.", "Static permittivity, with the ions free and the cell held: 9.95. The ions' part comes from the vibration at 546 cm⁻¹, whose kinetic energy is 83% N and 17% Ga.", "Optical vibrations at Γ, without the longitudinal shift, in cm⁻¹: 546* (×3). Those marked * are infrared-active. With the field that a long polar wave brings, the highest frequency in any direction is 734 cm⁻¹."]}, "run_times": {"this_calculation": ["Our DFT code, r²SCAN DFPT Γ-point phonons, permittivity and Born charges with their ground state (2 atoms, 9×9×9 k-mesh, 10×10×10 k-mesh for the field's response in a reduced basis, 14×14×14 k-mesh for the sum of the electric susceptibility): 38 s on 4 vCPUs (AMD EPYC)."]}}